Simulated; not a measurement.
{"formula": "Ba2CuTeO6", "space_group": "P-1", "property": "the optical frequencies, with the atoms that move in each", "method": {"name": "lattice dynamics at Γ, starting from the crystal as relaxed in HSEsol", "program": "our DFT code", "as_run": ["Our DFT code calculated the vibrations at Γ by perturbation theory in HSEsol, for the relaxed crystal, in its magnetic order. The force constants come from a coarser k-mesh than usual, on which soft polar vibrations come out too soft."], "in_general": "The harmonic frequencies at the zone centre of the primitive cell are calculated in the ground state's own method and magnetic order, for a metal or an insulator. They leave out the longitudinal shift, anharmonicity and the rest of the zone, so they can't show that a crystal is stable. Against 15 or more crystals' measurements, r²SCAN's and HSE06's highest frequency was typically 2 or 3% off, more if soft. Our DFT code gives the force constants, or VASP the forces on displaced atoms, from which our own scripts take them. The scripts impose the crystal's symmetry and the acoustic sum rule, and find the modes."}, "notes": ["Our DFT code calculated the vibrations at Γ by perturbation theory in HSEsol, for the relaxed crystal, in its magnetic order. The force constants come from a coarser k-mesh than usual, on which soft polar vibrations come out too soft."], "caution": "Some of these results are doubtful; see the notes after them.", "values": {"lowest_optical_vibration_at_Γ_in_cm⁻¹": null, "highest_vibration_at_Γ_without_the_longitudinal_shift_in_cm⁻¹": null}, "structure": {"cell": {"a": 5.657, "b": 5.814, "c": 10.005, "alpha": 74.08, "beta": 88.52, "gamma": 61.03}, "sites": [["Ba", "2i", 0.1285, 0.7392, 0.3795], ["Ba", "2i", 0.293, 0.4349, 0.8493], ["Cu", "2i", 0.3946, 0.1868, 0.2144], ["Te", "1a", 0, 0, 0], ["Te", "1f", 0.5, 0, 0.5], ["O", "2i", 0.1497, 0.6426, 0.1289], ["O", "2i", 0.1592, 0.1003, 0.125], ["O", "2i", 0.1661, 0.2004, 0.3763], ["O", "2i", 0.3308, 0.8754, 0.9132], ["O", "2i", 0.3717, 0.2731, 0.5952], ["O", "2i", 0.3802, 0.795, 0.6418]], "relaxed_in": "HSEsol", "starting_structure": "a calculated one from the Open Quantum Materials Database"}, "notes_on_the_results": {"notes": ["This tool's values are printed only as calculated, and are too unsure to count as results. It has a soft vibration that may be polar, which may need a finer k-mesh than is used for a cell of this size.", "Optical vibrations at Γ in cm⁻¹, each with the element that has the largest share of its kinetic energy: 53 (46% O), 62 (56% Ba), 75 (59% O), 76 (76% Ba), 83 (65% Ba), 94 (78% Ba), 96 (86% Ba), 107 (72% Ba), 108 (65% Ba), 114 (71% Ba), 115 (44% Ba), 120 (91% Ba), 128 (68% Ba), 133 (55% Ba), 143 (35% Ba), 147 (42% Ba), 151 (71% O), 152 (60% Cu), 154 (60% O), 159 (64% Cu), 186 (84% O), 198 (57% Te), 203 (81% O), 219 (47% O), 235 (90% O), 253 (84% O), 255 (66% Cu), 270 (67% O), 271 (65% Cu), 284 (64% O), 291 (86% O), 328 (94% O), 351 (70% O), 361 (74% O), 365 (64% O), 376 (59% O), 378 (99% O), 388 (100% O), 399 (69% O), 404 (100% O), 407 (76% O), 409 (99% O), 416 (99% O), 475 (87% O), 503 (95% O), 587 (98% O), 595 (100% O), 609 (100% O), 621 (100% O), 625 (87% O), 643 (87% O), 658 (93% O), 670 (88% O), 687 (91% O), 713 (100% O), 754 (88% O), 768 (99% O). In a polar crystal these are the transverse frequencies.", "Each element's frequency in cm⁻¹, if one of its atoms moved in every primitive cell, all in step, with the other atoms held, as a root mean square over sites and directions: Ba 107, Cu 228, Te 323 and O 453. The root mean square of all the frequencies at Γ, with the three acoustic ones as zero, is 375 cm⁻¹."]}, "run_times": {"this_calculation": ["Our DFT code, HSEsol DFPT Γ-point phonons with their ground state (40 atoms, 12 k-points, spin-polarised): 7.8 h on 32 vCPUs (AMD EPYC)."]}}